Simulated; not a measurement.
{"formula": "MnFe5Co6", "space_group": "Immm", "property": "magnetic ground state among collinear orders", "method": {"name": "r²SCAN", "program": "dft", "known_error": "On metals of V to Ni other than oxides and halides in our tests, it told rightly whether a magnet has a net moment or is an antiferromagnet in 82 of 96, made strong magnets' net moments 14% too large on average, and gave moments to 13 of 22 that have no magnetic order. Its competing phases and elements may have used one too. Put on one zero, their energies agreed within 0.13 meV per atom in nine of ten, but about one magnetic run in fifty ended in another state."}, "notes": ["The moments are spins alone, and a site's is that within a sphere whose radius is about 0.4 of its atom's shortest bond.", "A label such as Fe1 counts that element's sites, in the structure's order.", "The polarisation is averaged over about 0.1 eV.", "Moments that are too large can reverse the polarisation's sign, as they do in iron.", "In our tests r²SCAN made most magnetic metals' net moments too large, a few by over half. A weak moment can be several times too large, and even a large one may not be real."], "caution": "Some of these results are doubtful; see the notes after them.", "values": {"magnetic_order": "ferromagnetic", "kind_of_order_is_decided_in_this_method": true, "net_moment_μB_per_formula_unit": 28.72, "magnetisation_T": 2.42, "site_moments_μB": {"Mn": 3.39, "Fe1": 3.07, "Fe2": 3.06, "Fe3": 3.08, "Co1": 1.88, "Co2": 1.9}, "spin_polarisation_at_fermi_level_percent": 45, "list_of_orders": [{"order": "parallel spins", "energy_meV_per_magnetic_atom": 0}, {"order": "Fe and Co opposed to Mn (spins opposed in none of the Co1–Fe1 pairs at 2.45 Å, none of the Co1–Fe2 pairs at 2.45 Å, none of the Co2–Fe3 pairs at 2.45 Å and all of the Co1–Mn pairs at 2.48 Å)", "energy_meV_per_magnetic_atom": 133}, {"order": "parallel spins on Mn, Fe2, Fe3, Co1 and Co2 with Fe1 opposed", "energy_meV_per_magnetic_atom": 157}, {"order": "spins opposed in all of the Co1–Fe1 pairs at 2.45 Å, none of the Co1–Fe2 pairs at 2.45 Å, none of the Co2–Fe3 pairs at 2.45 Å and all of the Co1–Mn pairs at 2.48 Å", "energy_meV_per_magnetic_atom": 280}]}, "structure": {"cell": {"a": 4.023, "b": 5.69, "c": 12.062}, "sites": [["Mn", "2a", 0, 0, 0], ["Fe", "2d", 0.5, 0, 0.5], ["Fe", "4i", 0, 0, 0.3331], ["Fe", "4j", 0.5, 0, 0.1654], ["Co", "4h", 0, 0.2448, 0.5], ["Co", "8l", 0, 0.2526, 0.1685]], "relaxed_in": "r²SCAN", "starting_structure": "a calculated one from the Alexandria database"}, "ground_state": {"method": "r²SCAN", "program": "dft", "energy_above_hull_meV_per_atom": 0}, "notes_on_the_results": {"notes": ["By their coarse meshes of k-points, the list's energies can be several meV off.", "This is the lowest state found from 49 collinear starts. The list's distances and energies, per Mn or Fe or Co atom, are from rougher runs with fewer k-points, on the structure relaxed from parallel spins. With the two compared states relaxed and with the full k-points, the best other state lies 127 meV per Mn or Fe or Co atom higher. The list leaves out further states, from +194 up."]}}